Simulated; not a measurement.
{"formula": "SrSn(PO4)2", "space_group": "C2/c", "property": "phonon spectrum", "method": {"name": "harmonic phonons by finite displacements in r²SCAN", "program": "The DFT code for the forces and phonopy 4.13 for the interpolation, with our own scripts for the force constants and sums", "known_error": "In our tests of r²SCAN on insulators without moments, the highest optical frequency at Γ, without any longitudinal shift, was typically 1.3% from the measured one (91 crystals) and the entropy at 298 K 1.2% (62), with nine in ten within about 6 and 4%, but one soft polar mode was 30% too low."}, "notes": ["The force constants are from frozen waves at 12 distinct wavevectors, on a superlattice that is at least 16 Å across.", "The LO–TO splitting is from Born charges and ε∞ found by perturbation theory with r²SCAN.", "The optical frequencies at Γ are without the shift of the longitudinal modes.", "The sums over the modes are given whether or not the crystal survives to each temperature, and leave out anharmonicity and thermal expansion.", "An instability between the calculated wavevectors could be missed, as could a weak one to a uniform strain.", "The Debye temperature is that of a Debye spectrum with the same mean frequency, and can lie far from the usual one, which rests on the sound waves.", "The dispersion's lines are in the reciprocal axes of the conventional cell, and run from Γ up to the wave that doubles the primitive cell. A point with * is interpolated, which is least sure for the lowest branches, and can make a real mode imaginary. At ζ = 0 the longitudinal modes have their shift for that direction.", "Wavevectors q are in the reciprocal axes of the conventional cell.", "The values leave out spin–orbit coupling.", "The remaining notes are on the crystal's structure and ground state.", "The gap in r²SCAN is typically 20 to 30% too narrow, by our tests."], "values": {"has_imaginary_modes": false, "highest_frequency_cm-1": 1212, "optical_frequencies_at_gamma_cm-1": [73, 82, 94, 101, 112, 112, 125, 129, 145, 149, 152, 159, 165, 169, 174, 181, 189, 199, 203, 213, 215, 249, 251, 254, 267, 269, 281, 283, 287, 315, 358, 365, 381, 413, 417, 424, 445, 451, 477, 478, 488, 535, 536, 538, 550, 566, 571, 572, 577, 635, 650, 660, 678, 929, 934, 951, 954, 966, 971, 985, 991, 1039, 1062, 1068, 1130, 1142, 1146, 1157, 1199], "highest_longitudinal_frequency_at_gamma_cm-1": 1212, "frequencies_at_zone_boundary_cm-1": {"q = (1, 0, 0)": [50, 68, 72, 76, 77, 83, 90, 107, 118, 126, 129, 130, 144, 145, 157, 175, 179, 180, 187, 192, 194, 206, 207, 220, 235, 250, 258, 268, 275, 276, 296, 298, 319, 355, 361, 401, 416, 427, 433, 435, 451, 473, 476, 488, 537, 537, 537, 552, 563, 569, 574, 581, 647, 658, 668, 678, 929, 935, 951, 954, 965, 975, 984, 993, 1039, 1062, 1073, 1126, 1157, 1162, 1200, 1211], "q = (0, 0, 1/2)": [57, 57, 68, 68, 95, 95, 104, 104, 117, 117, 139, 139, 145, 145, 157, 157, 174, 174, 185, 185, 200, 200, 220, 220, 234, 234, 261, 261, 284, 284, 301, 301, 350, 350, 362, 362, 420, 420, 437, 437, 462, 462, 484, 484, 536, 536, 552, 552, 567, 567, 579, 579, 643, 643, 670, 670, 932, 932, 953, 953, 981, 981, 990, 990, 1051, 1051, 1119, 1119, 1161, 1161, 1182, 1182], "q = (1, 0, 1/2)": [59, 59, 73, 73, 87, 87, 100, 100, 112, 112, 134, 134, 146, 146, 158, 158, 186, 186, 190, 190, 199, 199, 228, 228, 245, 245, 263, 263, 276, 276, 291, 291, 346, 346, 362, 362, 422, 422, 435, 435, 459, 459, 484, 484, 536, 536, 549, 549, 568, 568, 576, 576, 659, 659, 663, 663, 932, 932, 953, 953, 984, 984, 986, 986, 1055, 1055, 1101, 1101, 1177, 1177, 1182, 1182], "q = (1/2, 1/2, 1/2)": [64, 79, 85, 88, 100, 111, 113, 122, 129, 140, 141, 148, 150, 161, 165, 175, 177, 198, 201, 204, 209, 223, 235, 237, 256, 258, 264, 265, 279, 284, 296, 303, 317, 318, 370, 371, 408, 410, 418, 420, 475, 478, 480, 483, 531, 531, 548, 550, 569, 579, 588, 595, 643, 651, 656, 660, 944, 946, 957, 960, 990, 998, 1001, 1003, 1058, 1062, 1094, 1116, 1148, 1162, 1164, 1175], "q = (1/2, 1/2, 0)": [65, 84, 90, 94, 104, 108, 114, 121, 130, 138, 144, 150, 150, 159, 168, 176, 182, 192, 196, 199, 222, 225, 235, 237, 240, 242, 263, 266, 281, 288, 297, 303, 344, 346, 352, 353, 406, 407, 418, 422, 473, 474, 482, 483, 530, 530, 551, 552, 572, 577, 591, 592, 646, 646, 659, 659, 950, 950, 954, 956, 993, 993, 1012, 1013, 1053, 1056, 1099, 1107, 1145, 1164, 1168, 1174]}, "dispersion_cm-1": {"(ζ, 0, 0)": {"ζ = 0": [0, 0, 0, 73, 82, 94, 101, 112, 112, 125, 129, 145, 149, 152, 165, 168, 174, 181, 189, 189, 203, 209, 213, 215, 249, 251, 255, 269, 274, 281, 283, 288, 315, 358, 365, 397, 413, 417, 434, 445, 451, 477, 478, 488, 536, 536, 538, 550, 566, 571, 572, 578, 635, 660, 677, 678, 929, 934, 951, 954, 966, 974, 985, 991, 1039, 1062, 1068, 1142, 1146, 1157, 1199, 1212], "ζ = 1/2*": [30, 42, 58, 70, 87, 92, 94, 97, 116, 122, 132, 143, 143, 155, 159, 176, 177, 178, 185, 192, 200, 201, 214, 219, 240, 251, 258, 269, 275, 276, 293, 293, 317, 357, 363, 399, 417, 418, 434, 441, 451, 475, 477, 488, 536, 537, 539, 551, 565, 569, 574, 579, 640, 658, 674, 678, 928, 935, 952, 954, 966, 974, 984, 993, 1039, 1062, 1071, 1132, 1153, 1159, 1199, 1212], "ζ = 1": [50, 68, 72, 76, 77, 83, 90, 107, 118, 126, 129, 130, 144, 145, 157, 175, 179, 180, 187, 192, 194, 206, 207, 220, 235, 250, 258, 268, 275, 276, 296, 298, 319, 355, 361, 401, 416, 427, 433, 435, 451, 473, 476, 488, 537, 537, 537, 552, 563, 569, 574, 581, 647, 658, 668, 678, 929, 935, 951, 954, 965, 975, 984, 993, 1039, 1062, 1073, 1126, 1157, 1162, 1200, 1211]}, "(0, ζ, 0)": {"ζ = 0": [0, 0, 0, 73, 82, 94, 107, 112, 117, 125, 134, 145, 149, 152, 159, 165, 169, 174, 185, 189, 199, 213, 215, 216, 249, 251, 254, 267, 278, 283, 287, 315, 333, 363, 365, 381, 413, 417, 424, 446, 451, 477, 486, 488, 535, 538, 539, 550, 566, 571, 577, 577, 635, 650, 660, 678, 929, 934, 954, 966, 971, 985, 990, 1039, 1062, 1065, 1090, 1130, 1142, 1152, 1157, 1199], "ζ = 1/2*": [71, 74, 89, 98, 103, 107, 113, 127, 131, 132, 144, 152, 154, 155, 165, 179, 186, 188, 198, 198, 219, 226, 236, 236, 240, 242, 263, 266, 282, 288, 299, 301, 344, 346, 352, 353, 405, 408, 418, 423, 472, 475, 481, 484, 529, 530, 551, 553, 570, 582, 585, 595, 644, 649, 655, 662, 950, 950, 954, 956, 989, 998, 1006, 1017, 1054, 1055, 1097, 1111, 1143, 1164, 1170, 1174], "ζ = 1": [50, 68, 72, 76, 77, 83, 90, 107, 118, 126, 129, 130, 144, 145, 157, 175, 179, 180, 187, 192, 194, 206, 207, 220, 235, 250, 258, 268, 275, 276, 296, 298, 319, 355, 361, 401, 416, 427, 433, 435, 451, 473, 476, 488, 537, 537, 537, 552, 563, 569, 574, 581, 647, 658, 668, 678, 929, 935, 951, 954, 965, 975, 984, 993, 1039, 1062, 1073, 1126, 1157, 1162, 1200, 1211]}, "(0, 0, ζ)": {"ζ = 0": [0, 0, 0, 73, 83, 101, 102, 112, 112, 125, 129, 145, 149, 152, 160, 165, 170, 174, 181, 189, 203, 207, 213, 215, 249, 251, 254, 269, 281, 283, 285, 315, 323, 358, 365, 382, 413, 417, 426, 445, 451, 477, 478, 490, 536, 538, 550, 554, 566, 571, 572, 581, 635, 652, 660, 678, 929, 934, 951, 955, 966, 985, 991, 993, 1039, 1068, 1110, 1142, 1146, 1157, 1168, 1199], "ζ = 1/4*": [30, 39, 63, 70, 88, 94, 101, 102, 111, 124, 141, 141, 143, 149, 155, 165, 173, 181, 182, 184, 199, 204, 216, 217, 236, 248, 262, 265, 271, 286, 295, 314, 326, 359, 363, 374, 416, 420, 429, 443, 454, 472, 481, 489, 536, 538, 551, 553, 567, 568, 576, 581, 638, 649, 663, 676, 929, 934, 952, 954, 971, 985, 991, 992, 1042, 1063, 1113, 1129, 1154, 1166, 1167, 1194], "ζ = 1/2": [57, 57, 68, 68, 95, 95, 104, 104, 117, 117, 139, 139, 145, 145, 157, 157, 174, 174, 185, 185, 200, 200, 220, 220, 234, 234, 261, 261, 284, 284, 301, 301, 350, 350, 362, 362, 420, 420, 437, 437, 462, 462, 484, 484, 536, 536, 552, 552, 567, 567, 579, 579, 643, 643, 670, 670, 932, 932, 953, 953, 981, 981, 990, 990, 1051, 1051, 1119, 1119, 1161, 1161, 1182, 1182]}}, "density_of_states": {"bin_width_cm-1": 100, "percent_of_modes": [8, 20, 16, 6, 11, 11, 6, 0, 0, 10, 5, 7, 0]}, "mean_frequency_cm-1": 480, "mean_frequency_by_element_cm-1": {"Sr": 121, "Sn": 214, "P": 649, "O": 515}, "debye_temperature_of_the_mean_frequency_K": 920, "widest_gap_cm-1": 249, "branch_groups": [{"branches": 44, "range_cm-1": [0, 491], "kinetic_energy_percent": {"O": 64, "Sr": 14, "Sn": 13}}, {"branches": 4, "range_cm-1": [529, 554], "kinetic_energy_percent": {"O": 74, "P": 25}}, {"branches": 4, "range_cm-1": [563, 595], "kinetic_energy_percent": {"O": 68, "P": 29}}, {"branches": 4, "range_cm-1": [635, 679], "kinetic_energy_percent": {"O": 72, "P": 25}}, {"branches": 16, "range_cm-1": [928, 1212], "kinetic_energy_percent": {"O": 71, "P": 29}}], "zero_point_energy_meV_per_atom": 89.2, "vibrational_free_energy_meV_per_atom": {"50 K": 89, "100 K": 88, "200 K": 79, "298 K": 64, "600 K": -13, "1000 K": -166}, "vibrational_entropy_J_per_K_mol_atoms": {"50 K": 1.2, "100 K": 4.6, "200 K": 11.5, "298 K": 17.4, "600 K": 30.8, "1000 K": 42.4}, "isochoric_heat_capacity_J_per_K_mol_atoms": {"50 K": 2.8, "100 K": 7.2, "200 K": 12.9, "298 K": 16.5, "600 K": 21.6, "1000 K": 23.6}, "isochoric_specific_heat_at_298_K_J_per_g_K": 0.499, "mean_on_site_force_constant_N_per_m": {"Sr": 91, "Sn": 461, "P": 1023, "O": 353}, "rms_displacement_along_one_axis_at_298_K_Å": {"Sr": 0.094, "Sn": 0.067, "P": 0.07, "O": 0.095}, "rms_displacement_along_one_axis_at_0_K_Å": {"Sr": 0.043, "Sn": 0.032, "P": 0.04, "O": 0.058}, "rms_displacement_by_axis_at_298_K_Å": {"Sr": {"a": 0.088, "b": 0.101, "c": 0.1}, "Sn": {"a": 0.066, "b": 0.065, "c": 0.069}, "P": {"a": 0.076, "b": 0.064, "c": 0.072}, "O": {"a": 0.093, "b": 0.094, "c": 0.097}}}, "structure": {"cell": {"a": 16.746, "b": 5.24, "c": 8.133, "beta": 115.98}, "sites": [["Sr", "4e", 0, 0.6796, 0.25], ["Sn", "4c", 0.25, 0.25, 0], ["P", "8f", 0.1416, 0.2383, 0.258], ["O", "8f", 0.0513, 0.2801, 0.1012], ["O", "8f", 0.1416, 0.0197, 0.8544], ["O", "8f", 0.1584, 0.459, 0.3983], ["O", "8f", 0.2209, 0.2297, 0.2127]], "relaxed_in": "r²SCAN", "starting_structure": "a measured one from the Crystallography Open Database"}, "ground_state": {"method": "r²SCAN", "program": "dft", "energy_above_hull_meV_per_atom": 0, "magnetic_order": "none"}, "notes_on_the_results": {"notes": ["The zone's boundary is listed only where a wave doubles the cell. The softest mode there has 42% of its kinetic energy on Sn, 34% on O and 16% on P, and moves the atoms mostly along c."]}, "run_times": {"this_property": ["r²SCAN single point (24 atoms, 48 k-points): 27 s on 4 vCPUs (AMD EPYC).", "r²SCAN single point, 171 runs: from 8 s (24 atoms, 48 k-points) to 45 s (48 atoms, 24 k-points) on 16 vCPUs (AMD EPYC), summing to 60 min.", "r²SCAN single point, 165 runs: from 20 s (72 atoms, 16 k-points) to 89 s (144 atoms, 2×2×2 k-mesh) on 16 vCPUs, summing to 2.2 h.", "r²SCAN DFPT permittivity and Born charges with their ground state (24 atoms, 36 k-points, further k-points of its own for the field's response): 10 s on 16 vCPUs (AMD EPYC).", "phonopy, phonon spectrum and thermal properties from given force constants (24 atoms): 13 s on 4 vCPUs (AMD EPYC).", "phonopy, phonon density of states from given force constants (24 atoms): 6 s on 4 vCPUs (AMD EPYC).", "phonopy, phonon dispersion from given force constants (24 atoms): 2 s on 4 vCPUs (AMD EPYC).", "Together these used 52 vCPU-hours."]}}